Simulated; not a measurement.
{"formula": "C15H15NSe2", "space_group": "P-1", "property": "band gap", "method": {"name": "HSE06, without phonons or spin–orbit coupling, but for the values that name the coupling", "program": "dft", "known_error": ""}, "notes": ["HSE06's band edges were sought on its k-mesh, at points where the ground state's bands lie at or near their edges, and where its own levels pointed to a narrower gap. So a place that symmetry doesn't fix is usually taken from those bands, and is only rough.", "Coordinates of k are in the reciprocal axes of the conventional cell."], "structure": {"cell": {"a": 8.255, "b": 8.909, "c": 9.431, "alpha": 100.81, "beta": 90.06, "gamma": 107.46}, "sites": [["C", "2i", 0.0309, 0.3075, 0.1074], ["C", "2i", 0.037, 0.25, 0.683], ["C", "2i", 0.1251, 0.7986, 0.4089], ["C", "2i", 0.1217, 0.14, 0.6998], ["C", "2i", 0.16, 0.2612, 0.1856], ["C", "2i", 0.1851, 0.4888, 0.3989], ["C", "2i", 0.2065, 0.1264, 0.1227], ["C", "2i", 0.2355, 0.349, 0.3225], ["C", "2i", 0.2478, 0.4597, 0.8199], ["C", "2i", 0.2799, 0.1973, 0.7749], ["C", "2i", 0.3037, 0.6325, 0.8963], ["C", "2i", 0.3242, 0.0767, 0.1917], ["C", "2i", 0.3453, 0.3595, 0.835], ["C", "2i", 0.3536, 0.2973, 0.3908], ["C", "2i", 0.398, 0.1625, 0.327], ["H", "2i", 0.0192, 0.2553, -0.0078], ["H", "2i", 0.05, 0.4705, 0.3788], ["H", "2i", 0.0568, 0.4372, 0.125], ["H", "2i", 0.0652, 0.0135, 0.6542], ["H", "2i", 0.1007, 0.7665, 0.5151], ["H", "2i", 0.1502, 0.0595, 0.0168], ["H", "2i", 0.1884, 0.9273, 0.4253], ["H", "2i", 0.2186, 0.5144, 0.5146], ["H", "2i", 0.2734, 0.6415, 1.0102], ["H", "2i", 0.3509, 0.1156, 0.7876], ["H", "2i", 0.3574, 0.9716, 0.1389], ["H", "2i", 0.4093, 0.3623, 0.4975], ["H", "2i", 0.4408, 0.6867, 0.8935], ["H", "2i", 0.469, 0.4074, 0.8931], ["H", "2i", 0.4893, 0.1259, 0.3842], ["N", "2i", 0.0992, 0.4052, 0.7436], ["Se", "2i", 0.1986, 0.7715, 0.8175], ["Se", "2i", 0.2927, 0.6931, 0.331]], "relaxed_in": "r²SCAN+rVV10", "starting_structure": "a measured one from the Crystallography Open Database"}, "values": {"band_gap_eV": 3.8, "gap_type": "indirect", "valence_top_at": "zone-boundary point k = (0.5, 0, 0)", "conduction_bottom_at": "zone-boundary point k = (0.5, 0, −0.5)", "least_direct_gap_eV": 3.88, "least_direct_gap_at": "near k = (−0.5, 0.08, 0.33)", "band_gap_with_spin_orbit_eV": 3.8}, "ground_state": {"method": "r²SCAN+rVV10", "program": "dft", "energy_above_hull_meV_per_atom": 176, "band_gap_eV": 2.93, "magnetic_order": "none"}, "notes_on_the_results": {"notes": ["Spin–orbit coupling doesn't change the gap in r²SCAN on this structure, and so is taken not to change HSE06's."]}, "run_times": {"this_property": ["HSE06 single point with band energies (66 atoms, 18 k-points, bands at 7 k-points): 48 s on 32 vCPUs (Intel Xeon).", "r²SCAN single point, 2 runs (66 atoms): 17 s (18 k-points) and 37 s (64 k-points) on 16 vCPUs (Intel Xeon).", "r²SCAN single point with band energies, 2 runs (66 atoms, 18 k-points): 22 s (bands at 31 k-points) and 25 s (bands at 78 k-points) on 16 vCPUs.", "r²SCAN+SOC single point with band energies (66 atoms, 18 k-points, with a search for the band edges over many further k-points): 28 s on 16 vCPUs (AMD EPYC).", "Together these used 60 vCPU-minutes.", "Of these, the runs added for a study of the band edges with spin–orbit coupling (methods run: r²SCAN, r²SCAN+SOC) used 34 vCPU-minutes.", "A calculation may also rest on runs that weren't added for it."]}}